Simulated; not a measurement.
{"formula": "AuSe", "space_group": "C2/m", "property": "Seebeck coefficient against doping and temperature", "of": {"carriers": "electrons"}, "method": {"name": "Boltzmann equation at a constant relaxation time, on HSE06's bands with spin–orbit coupling, as our own script fitted them to its levels and r²SCAN's", "program": "The DFT code and BoltzTraP2 26.3.1", "known_error": "In our tests on five undoped semimetals at 300 K, it had the wrong sign in two, and missed the measured coefficients by 8 to 79 μV/K, while it gave another, Fe₂VAl, a false gap of about 1 eV. In later tests with the DFT code on ScAs and WSi₂, whose bands overlap by over 1 eV, it had the right signs, and missed their small coefficients by up to 7 μV/K. In our tests on 16 doped crystals with gaps under 1 eV in r²SCAN, it missed 66 measured coefficients by 20 μV/K in the median, and nine in ten by under 70."}, "notes": ["BoltzTraP2 interpolated the bands from 637 k-points that symmetry leaves distinct, and misses further points near the edges by about 1 meV.", "The undoped values hang on the gap, and the coefficient above all on the assumption that electrons and holes have the same relaxation time.", "Each mass is that of one parabolic band with as many electrons and the same conductivity or Seebeck coefficient. Those are of the electrons alone, and count the undoped crystal's own among them.", "The values without an axis are for grains of all orientations side by side. In so low a symmetry the axes are the conductivity's principal ones, which are found anew at each doping and temperature.", "While one sign of carrier conducts, the coefficient depends on how the relaxation time changes with energy, and not on its length. The second set of values has scattering in proportion to the density of states, which in doped crystals missed measurements by more, nearly always falling short, and sometimes had the wrong sign.", "The highest power factor is sought among the dopings of 10¹⁷ to 10²¹ per cm³ that give the coefficient the carriers' own sign, and leave the Fermi level within 0.5 eV of the gap.", "Doping only moves the Fermi level in the static crystal's bands, which is crude at 10²¹ per cm³. Phonon drag and polarons are left out, and whether the crystal can be so doped or so heated isn't calculated."], "caution": "Some of these results are doubtful; see the notes after them.", "structure": {"cell": {"a": 8.332, "b": 3.685, "c": 6.345, "beta": 105.82}, "sites": [["Au", "2a", 0, 0, 0], ["Au", "2d", 0, 0.5, 0.5], ["Se", "4i", 0.1594, 0, 0.7312]], "relaxed_in": "r²SCAN+rVV10", "starting_structure": "a measured one from the Crystallography Open Database"}, "values": {"net_doping_per_cm3": [1e+18, 1e+19, 1e+20, 1e+21], "seebeck_coefficient_microvolt_per_K": {"300 K": [-266, -230, -76, null], "600 K": [-88, -166, -133, null], "900 K": [-66, -93, -155, null]}, "seebeck_coefficient_with_scattering_by_density_of_states_microvolt_per_K": {"300 K": [-246, -189, -50, null], "600 K": [-140, -172, -95, null], "900 K": [-127, -135, -119, null]}, "seebeck_coefficient_by_axis_microvolt_per_K": {"best conducting": {"300 K": [-267, -228, -74, null], "600 K": [-94, -168, -130, null], "900 K": [-72, -98, -152, null]}, "second": {"300 K": [-287, -231, -76, null], "600 K": [-113, -181, -134, null], "900 K": [-87, -112, -158, null]}, "third": {"300 K": [-54, -251, -95, null], "600 K": [111, -18, -158, null], "900 K": [78, 44, -153, null]}}, "conductivity_over_relaxation_time_1e18_per_ohm_m_s": {"300 K": [0.22, 1.4, 13, null], "600 K": [1.9, 2.3, 12, null], "900 K": [5.3, 5.6, 12, null]}, "conductivity_over_relaxation_time_by_axis_1e18_per_ohm_m_s": {"best conducting": {"300 K": [0.35, 2.2, 20, null], "600 K": [2.9, 3.6, 19, null], "900 K": [8.0, 8.4, 19, null]}, "second": {"300 K": [0.28, 1.8, 16, null], "600 K": [2.3, 3.0, 16, null], "900 K": [6.6, 7.1, 16, null]}, "third": {"300 K": [0.028, 0.13, 1.6, null], "600 K": [0.39, 0.39, 1.7, null], "900 K": [1.3, 1.2, 2.1, null]}}, "undoped_seebeck_coefficient_microvolt_per_K": {"300 K": -105, "600 K": -75, "900 K": -63}, "undoped_seebeck_coefficient_with_scattering_by_density_of_states_microvolt_per_K": {"300 K": -123, "600 K": -134, "900 K": -126}, "undoped_seebeck_coefficient_by_axis_microvolt_per_K": {"best conducting": {"300 K": -109, "600 K": -82, "900 K": -68}, "second": {"300 K": -145, "600 K": -102, "900 K": -84}, "third": {"300 K": 188, "600 K": 125, "900 K": 81}}, "undoped_conductivity_over_relaxation_time_1e18_per_ohm_m_s": {"300 K": 0.16, "600 K": 1.8, "900 K": 5.3}, "undoped_conductivity_over_relaxation_time_by_axis_1e18_per_ohm_m_s": {"best conducting": {"300 K": 0.26, "600 K": 2.8, "900 K": 7.9}, "second": {"300 K": 0.2, "600 K": 2.3, "900 K": 6.6}, "third": {"300 K": 0.03, "600 K": 0.4, "900 K": 1.3}}, "undoped_carriers_of_each_sign_per_cm3": {"300 K": 7.3e+17, "600 K": 9.3e+18, "900 K": 2.9e+19}, "fermi_level_above_the_conduction_band_bottom_eV": {"300 K": [-0.06, 0.0, 0.12, null], "600 K": [-0.06, -0.03, 0.1, null], "900 K": [-0.05, -0.03, 0.08, null]}, "conductivity_mass_in_electron_masses": {"300 K": [0.21, 0.21, 0.22, null], "600 K": [0.22, 0.22, 0.24, null], "900 K": [0.24, 0.24, 0.25, null]}, "seebeck_mass_in_electron_masses": {"300 K": [0.59, 0.59, 0.56, null], "600 K": [0.57, 0.57, 0.57, null], "900 K": [0.57, 0.57, 0.57, null]}, "highest_power_factor_over_relaxation_time_1e10_W_per_m_K2_s": {"300 K": 8.8, "600 K": 21, "900 K": 35}, "doping_at_that_power_factor_per_cm3": {"300 K": 3e+19, "600 K": 1e+20, "900 K": 2e+20}, "seebeck_coefficient_at_that_power_factor_microvolt_per_K": {"300 K": -145, "600 K": -133, "900 K": -122}, "gap_of_these_bands_eV": 0.15}, "ground_state": {"method": "r²SCAN+rVV10", "program": "dft", "energy_above_hull_meV_per_atom": 0, "magnetic_order": "none"}, "notes_on_the_results": {"notes": ["The bands are r²SCAN's, corrected by a fit to HSE06's own levels at 62 k-points. Near the edges the fit misses a point that is left out of it by about 4 meV, on average.", "The bands have a gap of 0.15 eV, against an overlap of 0.07 eV in r²SCAN with spin–orbit coupling. A narrow gap or an overlap can change much with the method, and these results with it.", "Within 0.3 eV of their bottom, the conduction bands have minima at a point near k = (0.97, 0.29, 0.02) (2 valleys). Here k is in the reciprocal axes of the conventional cell. Valleys with a barrier of under 15 meV between them count as one.", "If the real crystal has a gap, even HSE06 may leave it too narrow or closed, since the structure was relaxed without one, which can move the bonds that set it.", "The undoped crystal's own electrons and holes change the coefficient by 10 μV/K or more up to 10¹⁸ per cm³ at 300 K, up to 10¹⁹ at 600 K and up to 10²⁰ at 900 K, and the second set's often at heavier doping and lower temperature too. Those values hang on the gap, and on giving electrons and holes the same relaxation time.", "A null Seebeck coefficient at one doping is where the Fermi level would lie over 0.5 eV beyond the gap, which wasn't calculated.", "The remaining notes are on the crystal's structure and ground state.", "The ground state's bands, in r²SCAN+rVV10, touch or overlap only slightly, and that functional can close a real gap."]}, "run_times": {"this_property": ["r²SCAN single point, 2 runs (4 atoms): 5 s (98 k-points) and 8 s (400 k-points) on 4 vCPUs (AMD EPYC).", "r²SCAN single point (4 atoms, 2,400 k-points): 13 s on 16 vCPUs (AMD EPYC).", "r²SCAN single point with band energies, 2 runs (4 atoms, 480 k-points): 10 s (bands at 614 k-points) and 17 s (bands at 2,360 k-points) on 16 vCPUs (AMD EPYC).", "r²SCAN single point with band energies, 3 runs (4 atoms, 480 k-points): from 8 s (bands at 54 k-points) to 11 s (bands at 49 k-points) on 4 vCPUs (AMD EPYC), summing to 29 s.", "r²SCAN+SOC single point with band energies, 8 runs (4 atoms, 576 k-points): from 13 s (bands at 21 k-points) to 32 s (bands at 153 k-points) on 16 vCPUs (AMD EPYC), summing to 2.6 min.", "Gaussian-process model of a hybrid's correction to the bands, 3 runs: 1 s each on 4 vCPUs, summing to 3 s.", "HSE06+SOC single point with band energies, 2 runs (4 atoms, 64 k-points, light settings): 48 s (bands at 18 k-points) and 54 s (bands at 23 k-points) on 16 vCPUs (AMD EPYC).", "BoltzTraP2, band interpolation and Boltzmann transport (4 atoms, 3 bands, 637 irreducible k-points): 9 s on 4 vCPUs (Intel Xeon).", "BoltzTraP2, band interpolation and search for valleys (4 atoms, 3 bands, 637 irreducible k-points): 7 s on 4 vCPUs (Intel Xeon).", "Together these used 83 vCPU-minutes."]}}